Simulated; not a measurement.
{"formula": "Al2O3", "space_group": "R-3c", "property": "the elastic constants, and the bulk, shear and Young's moduli", "method": {"name": "small strains, starting from the crystal as relaxed in optB88-vdW", "program": "VASP 6.6.1", "run_in": "optB88-vdW", "as_run": ["VASP strained the relaxed crystal, in optB88-vdW."], "in_general": "The cell is strained slightly along each independent direction, its atoms are relaxed, and the elastic constants are read from the stresses, in the ground state's own method and magnetic order. The moduli are Hill's means for a dense polycrystal at 0 K. They say how a perfect crystal gives at first, and nothing of when it yields or breaks. Our DFT code, VASP or ABINIT gives the forces and stresses, and our own scripts fit the constants to them. Outside our DFT code they also relax the atoms, and they correct VASP's stress for its cutoff."}, "notes": ["VASP strained the relaxed crystal, in optB88-vdW."], "values": {"bulk_modulus_in_GPa": 239, "shear_modulus_in_GPa": 152, "Young's_modulus_in_GPa": 377}, "structure": {"cell": {"a": 4.797, "c": 13.077}, "sites": [["Al", "12c", 0, 0, 0.1477], ["O", "18e", 0.3062, 0, 0.25]], "relaxed_in": "optB88-vdW", "starting_structure": "a measured one from the Crystallography Open Database"}, "notes_on_the_results": {"notes": ["Elastic constants in GPa (atoms relaxed under strains of about 1%, x along a and y in the plane of a and b): C₁₁ = 466, C₁₂ = 152, C₁₃ = 112, C₃₃ = 467, C₄₄ = 138, C₁₄ = 20.9.", "A polycrystal, by Hill's mean: bulk modulus 239 GPa, shear modulus 152 GPa, Young's modulus 377 GPa, Poisson's ratio 0.24."]}, "run_times": {"this_calculation": ["The learned potential PET-OMat, finite-difference Hessian to precondition DFT's relaxation, 4 runs (10 atoms): 10 s each on 4 vCPUs (AMD EPYC), summing to 40 s.", "VASP, optB88-vdW relaxation in a fixed cell for the elastic constants, 4 runs (10 atoms, 6×6×6 k-mesh): from 53 s (2 steps) to 93 s (3 steps) on 16 vCPUs (AMD EPYC), summing to 4.7 min.", "Together these used 78 vCPU-minutes."]}}